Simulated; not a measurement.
{"formula": "Sc4MgRu2Ga", "space_group": "R-3m", "property": "orbital make-up of the electronic states", "method": {"name": "r²SCAN, with Löwdin's projections of the states", "program": "our DFT code", "known_error": "In our tests on 61 crystals, our DFT code and VASP agreed within 0.05 eV on a centre and 1 point on a share nine times in ten, but another choice of orbitals often changes a share by 10 to 60% of itself, and typically moves a centre by 0.1 eV, or by 0.3 for an early metal's d and 0.7 for a metal's p."}, "notes": ["Our DFT code projects the states on free atoms' orbitals, made orthogonal by Löwdin's method, and our own script averages over energy, so counts and shares are approximate.", "A shell's centre is the mean energy of the middle 80% of its filled states, over all its element's atoms, and its marks are the means around their 10% and 90% points. Its count includes its share of the bonds, so a formally empty shell has one too.", "Energies are from the Fermi level, and states are counted down to −12 eV, or −17 for Sc 3d, Ga 4s and Ga 4p. A shell may have gaps between its marks, so its centre is a mean and needn't be a level. Weight in a distant band can pull a mark far out, and the centre too.", "Densities of states are of both spins, and are converged to about 5%, except beside narrow peaks and in dips. Those at the Fermi level are averaged over about 0.1 eV, so beside a steep edge they take in its tail.", "The rest of the states lies in shells that aren't named, such as most elements' outer s, or in no orbital, as between the atoms. Most metals' empty p shells aren't projected on, so their neighbours' counts and shares take in part of that weight.", "The d shell of Sc is wide enough to take in part of the neighbours' states, so its weight in the filled states and at the Fermi level can be too high."], "structure": {"cell": {"a": 4.654, "c": 22.995}, "sites": [["Sc", "6c", 0, 0, 0.126], ["Sc", "6c", 0, 0, 0.3769], ["Mg", "3a", 0, 0, 0], ["Ru", "6c", 0, 0, 0.25], ["Ga", "3b", 0, 0, 0.5]], "relaxed_in": "r²SCAN", "starting_structure": "a calculated one from the Alexandria database"}, "values": {"filled_shells": {"Sc 3d": {"electrons_per_atom": 1.9, "centre_eV": -1.8, "lower_mark_eV": -3.7, "upper_mark_eV": -0.4}, "Ru 4d": {"electrons_per_atom": 7.6, "centre_eV": -1.99, "lower_mark_eV": -3.0, "upper_mark_eV": -1.2}, "Ga 4s": {"electrons_per_atom": 1.2, "centre_eV": -6.77, "lower_mark_eV": -7.6, "upper_mark_eV": -3.2}, "Ga 4p": {"electrons_per_atom": 2.8, "centre_eV": -2.26, "lower_mark_eV": -4.0, "upper_mark_eV": -0.4}}, "states_at_the_fermi_level_per_eV_per_atom": 0.46, "mean_states_per_eV_per_atom_in_ranges_from_the_fermi_level": {"−1.5 to 0 eV": 0.62, "−0.3 to 0 eV": 0.5, "0 to 0.3 eV": 0.53, "0 to 1.5 eV": 0.64}, "shares_at_the_fermi_level_percent": {"Sc 3d": 53, "Ru 4d": 18, "Ga 4p": 9, "Ga 4s": 2, "the rest": 18}, "states_at_the_fermi_level_per_eV_per_atom_of_its_element": {"Sc 3d": 0.49, "Ru 4d": 0.34, "Ga 4s": 0.082, "Ga 4p": 0.32}}, "ground_state": {"method": "r²SCAN", "program": "our DFT code", "energy_above_hull_meV_per_atom": 86, "magnetic_order": "none"}, "notes_on_the_results": {"notes": ["Within 1.5 eV of the Fermi level the density of states, per eV and atom and averaged over about 0.1 eV, is highest (1.56) at the upper end of that range. Within 1.5 eV of the Fermi level it is lowest (0.27) at +0.75 eV."]}, "run_times": {"this_property": ["Our DFT code, r²SCAN single point with density of states (8 atoms, 9×9×9 k-mesh, 17×17×17 k-mesh for the density of states): 21 s on 16 vCPUs (AMD EPYC)."]}}